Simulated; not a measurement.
{"material": "amorphous SiO₂/largely crystalline HfO₂ with an oxide layer of 75% W and 25% Pb", "family": "dipole layers between amorphous silica and largely crystalline hafnia", "design": {"dopant": "Pb", "codopant": "W", "share": 75}, "added_cations_1e14_per_cm2": {"Pb": 1.81, "W": 5.44}, "method": "Learned potentials made this structure. NEP89 quenched the two films, and PET-MAD relaxed them, and then, with every mass set to 25 u, melted the middle of the stack at 5000 K, held it at 3200 K for 4.5 ps, cooled it to 1400 K in 9 ps and then to 100 K, and relaxed it. r²SCAN at 500 eV (PAW, Γ point, dipole correction) then relaxed it for up to 12 steps, towards 0.12 eV/Å. Atoms tagged 0 stayed where the potentials put them, and those tagged 2 moved as one body. The undoped stacks' and crystalline oxides' values were calculated beforehand in the DFT code, with the same PAW files. A threshold shift is the vacuum step of a blank, which is the same stack with a layer of HfO₂, less this stack's.", "check_against_measurements": "This method missed its check: for six elements, differences between mean shifts were 0.32 V off, where 0.25 was allowed and predicting no change gives 0.44. That supports a large change's direction, and not its size. The other quantities are unchecked. No measured shift was compared for Pb. No measured shift was compared for W.", "limits": "There is no silicon channel, gate metal or fixed charge, and the layer was put at the interface by hand. The potentials have no explicit long-range electrostatics. PET-MAD's energies favour large dipoles more than r²SCAN's do, so it probably exaggerates differences between layers. The slab's free faces can set its gap. The melt's height is fixed by an assumed volume for each oxide, which the added thickness mostly repeats.", "note": "This is one small glass. Its step scatters from glass to glass by 0.6 to 1.2 V, depending on the layer, so only the mean of many is a prediction. A state's shares are as the DFT code divides it among the atoms, and another division would give other shares.", "zero_of_the_shifts": "The blank only adds HfO₂ to HfO₂, which should shift nothing, yet its vacuum step lies 0.26 ± 0.05 V from that of the stack with no layer, for an unknown cause. So the zero of these shifts is unsure by about that much, and those from the blank were mostly more negative than the measured ones.", "threshold_shift_of_all_cells_V": {"mean": -0.523, "standard_error": 0.065, "cells": 128, "mean_from_the_stack_with_no_layer": -0.258}, "r2SCAN": {"vacuum_step_hafnia_less_silica_eV": -0.511, "slab_gap_eV": 2.936, "highest_filled_state_shares": {"O": 0.95, "Si": 0.0, "Hf": 0.05, "W": 0.0, "Pb": 0.0}, "lowest_empty_state_shares": {"O": 0.39, "Si": 0.0, "Hf": 0.02, "W": 0.58, "Pb": 0.01}, "threshold_shift_V": -1.417, "largest_force_left_eV_per_angstrom": 0.074, "dopants": {"Pb": {"effective_coordination_number": 4.68, "oxygen_bond_angstrom": 2.436, "share_of_its_oxygens_on_Si": 0.27, "share_of_its_oxygens_on_Hf": 0.36}, "W": {"effective_coordination_number": 4.3, "oxygen_bond_angstrom": 1.83, "share_of_its_oxygens_on_Si": 0.04, "share_of_its_oxygens_on_Hf": 0.56}}, "Si_O_Si_bridges": 47, "oxygens_on_one_Si": 2, "O_O_bonds": 0}, "structure_from_the_learned_potentials": {"cell_angstrom": [10.5, 10.5, 30.0], "elements": "O O O O Si O O Si Si Si O O Si O O O O Si Si O O O O O Si Si O Si O O O O O Si Si Si O Si Si Si Si O O O O O O Si O O O O O O O O O O Si Si Si O O Si O O Si O O O Si O O O O O Hf O O Hf O O O O Hf O O O O O O O Hf O Hf O Hf O O Hf O O Hf Hf Hf Hf O Hf Hf O O Hf O O Hf O O O O O O Hf Hf O Hf O O O O O Hf Hf Hf O O Hf O Hf O O Hf O O O O O O W O O O O O Pb O O W O O W Pb O O W W O O O O O O W", "tags": "1011010000011000100100010110010101111111100011011001010111101110100100012111122221221221111122111222111211122112121221212111211212122222122112221111111111111111111111111111", "positions_angstrom": [[2.673, 7.022, 9.706], [8.428, 9.501, 7.185], [1.213, 2.424, 9.431], [1.151, 6.135, 12.801], [6.46, 1.243, 5.709], [7.127, 3.766, 11.178], [7.334, 5.438, 5.426], [0.918, 10.482, 6.223], [5.293, 10.36, 7.954], [8.407, 6.592, 5.884], [3.147, 2.494, 5.792], [9.326, 4.95, 12.176], [6.695, 7.854, 10.755], [2.041, 4.934, 5.762], [6.105, 4.55, 7.676], [6.341, 0.931, 7.301], [5.254, 10.398, 9.548], [0.314, 2.493, 8.036], [7.405, 8.448, 7.881], [1.915, 9.822, 9.881], [0.814, 1.424, 6.945], [8.409, 8.034, 5.054], [5.873, 8.886, 7.492], [4.533, 5.112, 9.96], [0.693, 5.272, 6.63], [5.363, 10.368, 11.166], [5.718, 1.383, 11.696], [3.574, 0.929, 5.837], [9.287, 2.164, 8.429], [5.383, 2.783, 9.472], [3.861, 0.274, 7.313], [3.907, 9.979, 11.699], [2.281, 0.068, 5.325], [0.593, 9.424, 9.026], [2.361, 7.247, 12.947], [0.407, 5.047, 11.847], [8.114, 4.43, 21.22], [1.139, 6.65, 9.367], [9.1, 1.259, 9.759], [7.708, 5.014, 12.088], [2.32, 9.993, 11.452], [7.872, 6.982, 7.376], [10.147, 10.115, 5.274], [5.003, 0.852, 5.039], [6.454, 9.224, 11.654], [0.186, 7.938, 9.501], [0.218, 3.897, 7.295], [6.456, 2.39, 10.629], [1.724, 0.991, 11.772], [9.927, 5.966, 5.859], [1.153, 6.205, 7.857], [5.216, 7.544, 10.175], [7.592, 0.254, 5.048], [2.95, 7.282, 14.446], [3.555, 4.084, 7.802], [7.538, 1.319, 10.052], [3.615, 6.598, 12.053], [7.193, 2.59, 16.661], [0.914, 2.212, 11.056], [6.264, 4.364, 6.044], [3.998, 6.547, 10.469], [9.834, 10.35, 9.459], [0.559, 5.486, 10.299], [4.898, 4.13, 8.716], [9.821, 1.87, 11.088], [6.743, 2.852, 5.594], [3.355, 4.049, 6.177], [1.134, 3.578, 11.92], [0.94, 9.397, 7.427], [4.732, 4.597, 5.488], [8.635, 9.6, 5.576], [7.583, 8.348, 9.495], [4.544, 9.556, 23.146], [8.669, 6.657, 16.535], [8.864, 0.038, 16.507], [0.867, 0.484, 20.743], [4.436, 1.295, 19.441], [7.313, 0.81, 24.905], [2.015, 9.554, 22.94], [0.773, 2.557, 24.528], [7.313, 7.812, 24.917], [4.766, 3.374, 18.23], [7.313, 4.305, 24.912], [4.87, 4.31, 24.954], [2.207, 9.428, 20.77], [4.87, 7.804, 24.957], [4.549, 2.559, 23.141], [3.593, 9.834, 19.285], [8.426, 0.835, 21.315], [2.94, 4.192, 21.304], [8.116, 1.799, 18.891], [7.906, 6.526, 19.095], [6.018, 2.557, 24.534], [9.792, 9.556, 23.149], [1.791, 2.503, 20.861], [7.143, 8.009, 14.737], [7.543, 2.6, 20.734], [4.871, 0.809, 24.957], [7.264, 6.065, 22.956], [6.017, 9.556, 24.538], [10.312, 5.793, 18.567], [2.466, 4.891, 18.867], [7.036, 6.164, 20.77], [0.768, 6.057, 24.53], [9.598, 7.666, 19.313], [5.06, 8.591, 18.642], [5.257, 5.488, 20.315], [3.43, 7.807, 23.425], [6.013, 6.058, 24.538], [2.65, 2.252, 19.008], [2.106, 9.039, 16.684], [8.677, 7.808, 23.439], [8.498, 7.803, 21.269], [7.263, 9.558, 22.952], [3.397, 5.965, 20.365], [4.547, 6.059, 23.138], [10.126, 4.311, 24.959], [6.896, 8.773, 17.492], [2.066, 7.81, 24.904], [3.322, 0.94, 21.247], [9.793, 6.06, 23.144], [9.95, 0.994, 19.426], [7.406, 9.526, 20.815], [0.825, 8.177, 20.143], [3.433, 4.308, 23.422], [6.401, 5.464, 15.902], [8.2, 2.363, 14.178], [2.02, 2.559, 22.94], [0.573, 0.69, 17.76], [2.067, 4.304, 24.897], [3.004, 7.2, 16.521], [3.435, 0.807, 23.423], [8.681, 4.309, 23.437], [10.126, 0.808, 24.957], [9.796, 2.561, 23.145], [0.772, 9.554, 24.529], [4.974, 7.623, 16.628], [8.684, 0.808, 23.434], [2.066, 0.805, 24.893], [0.218, 9.866, 14.87], [7.201, 0.47, 17.486], [2.017, 6.063, 22.944], [10.124, 7.805, 24.961], [7.269, 2.563, 22.951], [0.938, 3.856, 17.028], [6.187, 10.431, 19.404], [3.835, 0.436, 14.499], [0.413, 9.76, 16.619], [5.493, 2.926, 14.756], [7.099, 4.786, 13.569], [3.258, 2.392, 16.262], [6.389, 0.429, 15.487], [3.31, 7.78, 21.336], [8.364, 10.393, 14.245], [10.463, 2.783, 20.149], [6.005, 8.072, 20.346], [4.751, 1.38, 15.569], [4.973, 0.758, 17.417], [3.519, 7.218, 18.619], [7.501, 3.566, 15.22], [4.683, 5.104, 14.3], [1.846, 8.677, 12.319], [8.848, 9.63, 19.386], [7.002, 7.235, 16.268], [10.382, 5.262, 16.879], [1.015, 6.39, 16.139], [10.163, 8.392, 17.482], [7.264, 6.51, 11.504], [3.459, 5.12, 16.422], [9.076, 4.356, 15.781], [5.68, 2.352, 20.535], [3.16, 3.722, 17.65]]}, "structure_after_r2SCAN": {"cell_angstrom": [10.5, 10.5, 30.0], "elements": "O O O O Si O O Si Si Si O O Si O O O O Si Si O O O O O Si Si O Si O O O O O Si Si Si O Si Si Si Si O O O O O O Si O O O O O O O O O O Si Si Si O O Si O O Si O O O Si O O O O O Hf O O Hf O O O O Hf O O O O O O O Hf O Hf O Hf O O Hf O O Hf Hf Hf Hf O Hf Hf O O Hf O O Hf O O O O O O Hf Hf O Hf O O O O O Hf Hf Hf O O Hf O Hf O O Hf O O O O O O W O O O O O Pb O O W O O W Pb O O W W O O O O O O W", "tags": "1011010000011000100100010110010101111111100011011001010111101110100100012111122221221221111122111222111211122112121221212111211212122222122112221111111111111111111111111111", "positions_angstrom": [[2.637, 7.058, 9.65], [8.428, 9.501, 7.185], [1.193, 2.459, 9.437], [1.052, 6.202, 12.74], [6.46, 1.243, 5.709], [7.096, 3.781, 11.122], [7.334, 5.438, 5.426], [0.918, 10.482, 6.223], [5.293, 10.36, 7.954], [8.407, 6.592, 5.884], [3.147, 2.494, 5.792], [9.234, 5.007, 12.148], [6.634, 7.889, 10.72], [2.041, 4.934, 5.762], [6.105, 4.55, 7.676], [6.341, 0.931, 7.301], [5.224, 10.421, 9.54], [0.314, 2.493, 8.036], [7.405, 8.448, 7.881], [1.872, 9.892, 9.852], [0.814, 1.424, 6.945], [8.409, 8.034, 5.054], [5.873, 8.886, 7.492], [4.512, 5.14, 9.941], [0.693, 5.272, 6.63], [5.307, 10.387, 11.156], [5.682, 1.397, 11.686], [3.574, 0.929, 5.837], [9.287, 2.164, 8.429], [5.342, 2.775, 9.465], [3.861, 0.274, 7.313], [3.846, 10.0, 11.669], [2.281, 0.068, 5.325], [0.561, 9.443, 9.018], [2.246, 7.328, 12.86], [0.312, 5.092, 11.817], [7.727, 4.605, 21.038], [1.101, 6.669, 9.355], [9.067, 1.258, 9.747], [7.615, 5.053, 12.033], [2.262, 10.06, 11.424], [7.872, 6.982, 7.376], [10.147, 10.115, 5.274], [5.003, 0.852, 5.039], [6.39, 9.241, 11.635], [0.155, 7.958, 9.489], [0.218, 3.897, 7.295], [6.428, 2.392, 10.615], [1.701, 1.059, 11.762], [9.927, 5.966, 5.859], [1.153, 6.205, 7.857], [5.162, 7.59, 10.119], [7.592, 0.254, 5.048], [2.814, 7.407, 14.353], [3.555, 4.084, 7.802], [7.504, 1.322, 10.03], [3.516, 6.674, 11.986], [6.874, 2.706, 16.547], [0.861, 2.256, 11.054], [6.264, 4.364, 6.044], [3.954, 6.584, 10.419], [9.786, 10.347, 9.441], [0.499, 5.503, 10.267], [4.898, 4.13, 8.716], [9.781, 1.87, 11.074], [6.743, 2.852, 5.594], [3.355, 4.049, 6.177], [1.032, 3.625, 11.916], [0.94, 9.397, 7.427], [4.732, 4.597, 5.488], [8.635, 9.6, 5.576], [7.563, 8.38, 9.49], [4.145, 9.747, 22.973], [8.389, 6.821, 16.377], [8.574, 0.23, 16.382], [0.494, 0.688, 20.593], [4.068, 1.432, 19.269], [6.914, 1.0, 24.733], [1.616, 9.745, 22.767], [0.374, 2.747, 24.355], [6.913, 8.003, 24.744], [4.46, 3.565, 18.027], [6.913, 4.496, 24.739], [4.47, 4.501, 24.781], [1.825, 9.612, 20.602], [4.47, 7.995, 24.784], [4.149, 2.749, 22.968], [3.238, 9.994, 19.13], [8.06, 1.016, 21.146], [2.563, 4.381, 21.132], [7.754, 1.971, 18.759], [7.533, 6.704, 18.903], [5.618, 2.748, 24.362], [9.392, 9.746, 22.976], [1.441, 2.694, 20.686], [6.789, 8.094, 14.605], [7.142, 2.774, 20.576], [4.471, 0.999, 24.784], [6.864, 6.256, 22.784], [5.617, 9.747, 24.365], [10.021, 6.001, 18.411], [2.192, 5.072, 18.697], [6.673, 6.343, 20.593], [0.368, 6.248, 24.358], [9.223, 7.864, 19.109], [4.722, 8.752, 18.498], [4.893, 5.672, 20.146], [3.03, 7.997, 23.253], [5.613, 6.248, 24.365], [2.316, 2.428, 18.821], [1.816, 9.196, 16.546], [8.277, 7.999, 23.266], [8.13, 7.99, 21.082], [6.863, 9.749, 22.78], [3.038, 6.154, 20.23], [4.147, 6.249, 22.965], [9.726, 4.501, 24.786], [6.576, 8.92, 17.347], [1.667, 8.0, 24.731], [2.947, 1.121, 21.071], [9.393, 6.251, 22.972], [9.598, 1.194, 19.274], [7.044, 9.707, 20.656], [0.424, 8.391, 19.973], [3.033, 4.498, 23.25], [6.141, 5.559, 15.794], [7.992, 2.49, 14.09], [1.62, 2.75, 22.767], [0.283, 0.86, 17.644], [1.667, 4.494, 24.724], [2.693, 7.332, 16.417], [3.035, 0.998, 23.25], [8.281, 4.499, 23.265], [9.726, 0.999, 24.784], [9.396, 2.751, 22.972], [0.372, 9.745, 24.357], [4.683, 7.69, 16.548], [8.284, 0.998, 23.262], [1.666, 0.995, 24.721], [-0.042, 10.13, 14.738], [6.892, 0.598, 17.362], [1.617, 6.254, 22.771], [9.724, 7.996, 24.788], [6.869, 2.753, 22.778], [0.662, 4.046, 16.876], [5.817, 10.582, 19.25], [3.59, 0.586, 14.311], [0.147, 9.96, 16.482], [5.272, 3.045, 14.588], [6.921, 4.884, 13.472], [2.992, 2.538, 16.074], [6.106, 0.554, 15.361], [2.93, 7.982, 21.168], [8.096, 10.548, 14.145], [10.136, 2.986, 19.934], [5.646, 8.244, 20.203], [4.475, 1.525, 15.41], [4.652, 0.884, 17.256], [3.148, 7.41, 18.488], [7.23, 3.675, 15.115], [4.436, 5.233, 14.216], [1.719, 8.75, 12.246], [8.452, 9.826, 19.189], [6.7, 7.356, 16.154], [10.093, 5.447, 16.731], [0.714, 6.571, 15.955], [9.84, 8.593, 17.294], [7.197, 6.533, 11.423], [3.13, 5.266, 16.242], [8.786, 4.491, 15.706], [5.29, 2.504, 20.37], [2.839, 3.88, 17.486]]}, "run_times": ["melt and quench of 2 cells with the learned potential PET-MAD, 64 runs (172 atoms): 2,232 to 5,396 s each on 4 vCPUs (AMD EPYC, Intel Xeon).", "r²SCAN relaxation, 128 runs (172 atoms): 120 to 1,000 s each on 16 vCPUs (AMD EPYC, Intel Xeon).", "HSE06 single point, 4 runs (172 atoms): 479 to 562 s each on 16 vCPUs (AMD EPYC)."]}